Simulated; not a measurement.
{"material": "amorphous Sb₂₈Te₇₂", "family": "infrared chalcogenide glasses", "design": {"base": "Te", "second": "Sb", "second_percent": 28, "third": null, "third_percent": 0, "fourth": null, "fourth_percent": 0}, "nominal_atomic_percent": {"Sb": 28.0, "Te": 72.0}, "method": "A learned potential (a NEP) cooled 6 melts of about 100 atoms (starting temperature 1200 K) at 0.7 to 2.1 K/ps, under 0.3 GPa, and another, PET-MAD, annealed them. r²SCAN+rVV10 then relaxed each glass's atoms and volume at 0 K. The melts were cooled under a load, which was chosen to bring six trial glasses near their measured densities. So fast a quench leaves more disorder than a real glass has, and the composition may really crystallise or unmix. The cells were relaxed in r²SCAN+rVV10 at one k-point, without spin, first by VASP and then more tightly by our DFT code, which moved a cell's atoms by up to 1.40 Å. The density, the neighbours, the spectrum and HSE06's levels are our DFT code's, of the cells as it left them. The moduli, the formation energy and any dielectric constant are VASP's, of the cells as VASP had left them. A cell counts as relaxed if no force is over 0.15 eV/Å. A learned potential proposes how the ions follow a strain or a field, and directions in which it slides are pinned. That can leave one cell's modulus a fifth too high. The moduli are Voigt's averages, an upper bound. Neighbours are counted within 0.4 Å of the sum of their covalent radii but not across four-membered rings, and their means are over the atoms. The mean bond length averages each kind of bond's median. The formation energy is from the elements' crystals and molecules, whose runs had their own cutoff and k-meshes, with no correction. The electrons' responses are plain r²SCAN's. The spectrum is our DFT code's, of independent electrons on a 2×2×2 mesh, with the empty bands raised by HSE06's shift. Tauc's line is fitted where α is 100,000 to 400,000 per cm. The index is at 1550 nm, from that spectrum alone. The index leaves out the defects' absorption, below the Tauc gap or under 0.25 eV in r²SCAN. A nearly gapless cell's index can be a fifth from the others'. The gap between a cell's HSE06 levels is left out where its gap at Γ in r²SCAN+rVV10 is under 0.25 eV, as such a cell may have a lower state with spin.", "check_against_measurements": {"summary": "Against measurements on chalcogenide films and glasses, this method's mean error, and its root-mean-square error in a change, were: density 3% low and 4% (32 cases, and 1 with no value); Young's modulus 14% low and 20% (32 cases); index 7% high and 11% (18 cases); dielectric constant κ 4% high and 24% (8 cases, and 2 with no value); Tauc gap 22% low and 29% (27 cases). Over amorphous materials of all sorts, they were 1% high and 2% for 50 bond lengths, and 1% high and 13% for 53 coordination numbers. Between like materials the Tauc gap did no better than predicting no change. There were too few cases to judge dielectric constant κ. No formation energy or thermal conductivity was compared. The check didn't have our DFT code's relaxation, spectra and levels, so the errors with those are untested.", "properties": {"density": {"bar": "met", "least_change_taken_as_resolved": "10%"}, "Young's modulus": {"bar": "missed, with an error in a change of 20%, against a bar of 13% and 44% for predicting no change", "least_change_taken_as_resolved": "22%"}, "refractive index": {"bar": "missed, with an error in a change of 11%, against a bar of 3.5% and 22% for predicting no change", "least_change_taken_as_resolved": "13%"}, "mean bond length": {"bar": "missed, with an error in a change of 2.7% among films, against a bar of 2% and 22% for predicting no change", "least_change_taken_as_resolved": "4%"}, "mean coordination number": {"bar": "missed, with an error in a change of 13% (15% among films), against a bar of 10% and 69% for predicting no change", "least_change_taken_as_resolved": "17%"}}, "failed": {"Tauc gap, between like materials": "an error in a change of 29%, against a bar of 9% and 24% for predicting no change"}}, "caution": "Some of these results are doubtful; see the notes after them.", "density_g_per_cm3": {"mean": 5.847, "standard_error": 0.024, "cells": 5}, "youngs_modulus_gpa": null, "refractive_index": {"mean": 4.892, "standard_error": 0.051, "cells": 5}, "tauc_gap_ev": {"mean": 0.641, "standard_error": 0.044, "cells": 5}, "mean_coordination": {"mean": 2.608, "standard_error": 0.039, "cells": 5}, "mean_bond_length_angstrom": {"mean": 2.882, "standard_error": 0.006, "cells": 5}, "formation_energy_ev_per_atom": {"mean": 0.033, "standard_error": 0.002, "cells": 5}, "reuss_lower_bound_on_youngs_modulus_gpa": null, "neighbours": {"Sb": {"Te": {"number": 3.436, "median_distance_angstrom": 2.899}}, "Te": {"Sb": {"number": 1.336, "median_distance_angstrom": 2.899}, "Te": {"number": 0.944, "median_distance_angstrom": 2.833}}}, "spectrum": {"note": "Near and below the gap it includes the defect states that so fast a quench leaves. There one cell's transition can dominate, and so coarse a mesh can exaggerate it.", "photon_energy_ev": [0.1, 0.6, 1.1, 1.6, 2.1, 2.6, 3.1, 3.6], "epsilon_2": [0.0, 8.679, 9.233, 17.792, 23.352, 23.094, 18.956, 14.593]}, "each_cells_hse06_gap_between_levels_at_gamma_ev": null, "hse06_shift_of_the_spectrum_ev": 0.244, "each_cells_refractive_index": [4.89, 5.033, 4.895, 4.754, 4.943], "notes_on_the_results": {"why_null": "Values of each_cells_hse06_gap_between_levels_at_gamma_ev, youngs_modulus_gpa and reuss_lower_bound_on_youngs_modulus_gpa that aren't known to be sound are left out.", "remarks": ["2 of the 6 melts showed Bragg peaks at first, and ended amorphous only when cooled again, faster.", "1 of the 6 melts ended with crystallites or stacked layers, and is left out.", "Cell 1 gave no response to a field. As VASP had left it, its gap in r²SCAN is under 0.25 eV, which is too narrow for a finite field.", "Cell 2 gave no response to a field. As VASP had left it, its gap in r²SCAN is under 0.25 eV, which is too narrow for a finite field.", "Cell 3 gave no response to a field. As VASP had left it, its gap in r²SCAN is under 0.25 eV, which is too narrow for a finite field.", "Cell 4 gave no response to a field. As VASP had left it, its gap in r²SCAN is under 0.25 eV, which is too narrow for a finite field.", "HSE06's highest filled and lowest empty levels at Γ may be a defect's.", "HSE06's shift is how much further apart it puts the six levels on each side of the gap, on average, than r²SCAN does.", "Tauc's line is fitted to the cells' mean r²SCAN spectrum of independent electrons, raised by HSE06's shift, where α is 100,000 to 400,000 cm⁻¹.", "The cells that have a spectrum have a mean density of 5.847 g/cm³.", "These cells' mean spectrum absorbs at the index's wavelength (α is about 50,000 cm⁻¹), so that figure is the real part."]}, "run_times": ["melt and quench on a learned NEP in LAMMPS, and an anneal on PET-MAD-S 1.6, 6 runs (100 atoms): 712 to 1,167 s each on 4 vCPUs (AMD EPYC, Intel Xeon).", "r²SCAN+rVV10 relaxation in our DFT code, 5 runs (100 atoms): 83 to 278 s each on 8 vCPUs (AMD EPYC, Intel Xeon).", "r²SCAN optical spectrum and HSE06 levels in our DFT code, 5 runs (100 atoms): 151 to 214 s each on 16 vCPUs (AMD EPYC, Intel Xeon)."]}